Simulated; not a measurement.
{"formula": "Ta3Nb8Pt2", "space_group": "P-1", "property": "relaxed structure and formation energy", "method": {"name": "r²SCAN", "program": "dft", "known_error": "On alloys and other crystals with few anions or none in our tests, it missed measured formation enthalpies by 0.05 eV per atom and volumes by 1.5% on average. Its competing phases and elements may have used any of our builds. Put on one zero, their energies agreed within 0.13 meV per atom in nine of ten, but about one magnetic run in fifty ended in another state."}, "notes": ["A learned potential took the relaxation's first steps, and DFT finished it. No distortion of lower symmetry was looked for, except any that an order of spins or orbitals brings, so the crystal may be unstable against one.", "The values with spin–orbit coupling rest on a further run, with no atom moved. All the others leave it out.", "The hull is built from a list of measured and predicted phases of these elements, in the same method. Most of those were relaxed by a learned potential and then loosely by DFT, which in a few left the potential's cell as it was.", "In our tests the cohesive energies of 22 transition metals missed by 0.4 eV per atom on average, and a compound carries its elements' errors in proportion.", "The states at the Fermi level are averaged over about 0.1 eV.", "A label such as Ta1 counts that element's sites, in the structure's order.", "The formation energy is relative to bcc Ta, bcc Nb and fcc Pt.", "Our list of phases has no other structure of this formula, so none was compared."], "values": {"formation_energy_eV_per_atom": -0.234, "energy_above_hull_meV_per_atom": 75, "cohesive_energy_eV_per_atom": 6.9, "band_gap_eV": 0.0, "states_at_fermi_level_per_eV_per_atom": 0.78, "unenhanced_sommerfeld_coefficient_mJ_per_K2_per_mol_of_atoms": 1.84, "density_g_per_cm3": 12.28, "volume_Å3_per_atom": 17.43, "magnetic_order": "none", "formation_energy_with_spin_orbit_eV_per_atom": -0.238, "band_gap_with_spin_orbit_eV": 0.0, "states_at_fermi_level_with_spin_orbit_per_eV_per_atom": 0.77, "dimensions_of_bonding": 3, "is_polar": false, "nearest_neighbours_Å": {"Ta–Nb": 2.77, "Nb–Nb": 2.78, "Nb–Pt": 2.79}, "neighbours": {"Ta1": "8 Nb (6 at 2.81 to 2.86 and 2 at 3.25 Å), 4 Pt (2 at 2.85 and 2 at 3.32 Å) and 2 Ta at 3.25 Å", "Ta2": "9 Nb (6 at 2.77 to 2.87 and 3 at 3.27 to 3.31 Å), 2 Pt at 2.81 and 3.25 Å and 3 Ta (1 at 2.92, 1 at 3.16 and 1 at 3.25 Å)", "Nb1": "3 Ta (1 at 2.77, 1 at 2.82 and 1 at 2.86 Å), 8 Nb (4 at 2.79 to 2.85 and 4 at 3.27 to 3.29 Å) and 3 Pt (1 at 2.85, 1 at 3.19 and 1 at 3.20 Å)", "Nb2": "9 Nb (5 at 2.78 to 2.87 and 4 at 3.24 to 3.31 Å), 3 Ta (1 at 2.81, 1 at 2.87 and 1 at 3.27 Å) and 2 Pt at 2.82 and 3.28 Å", "Nb3": "4 Ta (3 at 2.80 to 2.83 and 1 at 3.31 Å), 8 Nb (4 at 2.80 to 2.86 and 4 at 3.26 to 3.31 Å) and 2 Pt at 2.83 and 3.30 Å", "Nb4": "9 Nb (5 at 2.78 to 2.85 and 4 at 3.24 to 3.36 Å), 2 Pt at 2.79 and 2.85 Å and 3 Ta (1 at 2.83, 1 at 3.25 and 1 at 3.27 Å)", "Pt": "9 Nb at 2.79 to 3.30 Å, 4 Ta (2 at 2.81 to 2.85 and 2 at 3.25 to 3.32 Å) and 1 Pt at 2.99 Å"}, "lowest_mixture_of_other_formulas": [{"formula": "Nb7Pt", "space_group": "F4_132", "share_of_atoms": 0.538, "formation_energy_eV_per_atom": -0.252, "structure_is_from": "our own calculations"}, {"formula": "Ta13Pt3", "space_group": "Pmmm", "share_of_atoms": 0.284, "formation_energy_eV_per_atom": -0.381, "structure_is_from": "our own calculations"}, {"formula": "Nb13Pt3", "space_group": "Fm-3", "share_of_atoms": 0.177, "formation_energy_eV_per_atom": -0.37, "structure_is_from": "our own calculations"}], "energy_above_that_mixture_meV_per_atom": 75}, "structure": {"cell": {"a": 5.414, "b": 7.089, "c": 7.164, "alpha": 61.78, "beta": 69.56, "gamma": 77.62}, "sites": [["Ta", "1a", 0, 0, 0], ["Ta", "2i", 0.2206, 0.46, 0.6145], ["Nb", "2i", 0.0859, 0.1532, 0.5361], ["Nb", "2i", 0.1563, 0.3036, 0.0781], ["Nb", "2i", 0.3119, 0.6168, 0.1543], ["Nb", "2i", 0.3753, 0.7641, 0.6962], ["Pt", "2i", 0.4608, 0.9185, 0.2419]], "relaxed_in": "r²SCAN", "before_relaxation": {"source": "a calculated one from the Alexandria database", "space_group": "P-1", "cell": {"a": 5.439, "b": 7.137, "c": 7.192, "alpha": 61.74, "beta": 69.54, "gamma": 77.63}, "sites": [["Ta", "1a", 0, 0, 0], ["Ta", "2i", 0.2216, 0.4606, 0.6142], ["Nb", "2i", 0.0861, 0.1532, 0.5359], ["Nb", "2i", 0.157, 0.3037, 0.0775], ["Nb", "2i", 0.3101, 0.6159, 0.1551], ["Nb", "2i", 0.3752, 0.764, 0.6972], ["Pt", "2i", 0.4617, 0.918, 0.2413]]}}, "notes_on_the_results": {"notes": ["No lower state came from starting with parallel or opposed spins."]}, "run_times": {"relaxation_and_ground_state": ["The learned potential PET-MAD, first guess at the structure, which DFT may not use (13 atoms): 14 s on 4 vCPUs (AMD EPYC).", "r²SCAN single point (13 atoms, 48 k-points, spin-polarised): 44 s on 4 vCPUs (Intel Xeon).", "r²SCAN single point, 11 runs (13 atoms): from 11 s (160 k-points, light settings) to 62 s (160 k-points, spin-polarised, light settings) on 16 vCPUs (Intel Xeon), summing to 6.0 min.", "r²SCAN relaxation, 2 runs (13 atoms): 42 s (175 k-points, 6 steps) and 75 s (441 k-points, 5 steps) on 16 vCPUs (Intel Xeon).", "r²SCAN single point with band energies (13 atoms, 240 k-points, bands at 535 k-points): 65 s on 16 vCPUs (Intel Xeon).", "r²SCAN single point with density of states (13 atoms, 96 k-points, 768-point k-mesh for the density of states): 26 s on 16 vCPUs (Intel Xeon).", "r²SCAN+SOC single point with density of states (13 atoms, 96 k-points, 768-point k-mesh for the density of states): 3.1 min on 16 vCPUs (Intel Xeon).", "Together these used 3.4 vCPU-hours."]}}